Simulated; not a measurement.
{"formula": "GdAu2Si2", "space_group": "I4/mmm", "property": "magnetic ground state among collinear orders", "method": {"name": "r²SCAN", "program": "dft", "known_error": "On compounds whose moments are Gd's in our tests, it told rightly whether a magnet has a net moment or is an antiferromagnet in 74 of 88, and gave a net moment to 14 of the 68 antiferromagnets. Its competing phases and elements may have used one too. Put on one zero, their energies agreed within 0.13 meV per atom in nine of ten, but about one magnetic run in fifty ended in another state."}, "notes": ["The moments are spins alone, and a site's is that within a sphere whose radius is about 0.4 of its atom's shortest bond.", "The values with spin–orbit coupling rest on a further run, with no atom moved and the spins started along c. All the others leave it out.", "r²SCAN can choose the wrong magnetic order in a metal."], "caution": "Some of these results are doubtful; see the notes after them.", "values": {"magnetic_order": "antiferromagnetic", "kind_of_order_is_decided_in_this_method": true, "net_moment_μB_per_formula_unit": 0.0, "site_moments_μB": {"Gd": [7.09, -7.09]}, "with_spin_orbit": {"sizes_of_spin_moments_μB": {"Gd": 7.07}}, "without_it_on_the_same_k_points": {"sizes_of_spin_moments_μB": {"Gd": 7.1}}, "list_of_orders": [{"order": "the ground state's order (spins opposed in half of the Gd–Gd pairs at 4.26 Å and half at 5.92 Å)", "energy_meV_per_magnetic_atom": -7.2}, {"order": "spins opposed in none of the Gd–Gd pairs at 4.26 Å and all at 5.92 Å", "energy_meV_per_magnetic_atom": -0.7}, {"order": "parallel spins", "energy_meV_per_magnetic_atom": 0}, {"order": "spins opposed in all of the Gd–Gd pairs at 4.26 Å and half at 5.92 Å", "energy_meV_per_magnetic_atom": 1.3}]}, "structure": {"cell": {"a": 4.263, "c": 10.2}, "sites": [["Gd", "2a", 0, 0, 0], ["Au", "4d", 0, 0.5, 0.25], ["Si", "4e", 0, 0, 0.3872]], "relaxed_in": "r²SCAN", "starting_structure": "a measured one from the Crystallography Open Database"}, "measured": ["The measured magnetic order is antiferromagnetic, at low temperature (quoted by Mallik and Sampathkumaran, arXiv:cond-mat/9812365, 1998).", "A real order can be non-collinear, or repeat over a longer distance than any of the few arrangements that are calculated."], "ground_state": {"method": "r²SCAN", "program": "dft", "energy_above_hull_meV_per_atom": 0}, "notes_on_the_results": {"notes": ["By their coarse meshes of k-points, the list's energies can be several meV off.", "Spins are opposed in half of the Gd–Gd pairs at 4.26 Å and in half at 5.92 Å. The spins form alternating (101) layers, 3.9 Å apart.", "This is the lowest state found from four collinear starts. The list's distances and energies, per Gd, are from rougher runs with fewer k-points, on the structure relaxed from parallel spins. With the full k-points, and relaxed only where that promised a gain, this state lies 8.9 meV per Gd below parallel spins. Relaxing this order promised next to no gain, so its structure is the one to which the parallel start relaxed."]}}